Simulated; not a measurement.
{"fragment": "chd", "formula": "C6H8", "covered_by": "hfac*, 3 in the cell, or 1.9 a nm²", "abbreviations": {"chd": "1,3-cyclohexadiene, C6H8", "hfac": "hexafluoroacetylacetonate, C5HO2F6"}, "face": "Ir(111)", "about": "Part of a network of reactions for the thermal atomic layer deposition of Ir on itself. The slab was cut from the crystal at rev-vdW-DF2's lattice (a = 3.859 Å), and is 11.1 Å thick, with its lowest 67% of atoms held. In rev-vdW-DF2's tests of this slab with Cl, CO and an adatom, a finer k-mesh than the energies' moved an energy of adsorption by up to 0.02 eV (1.0%), a wider cell (where the site was the same) by 0.05 eV (2.3%), and more held layers by 0.06 eV (2.9%), where the percentages are of those energies' mean size.", "method": "Plane-wave PAW DFT in our DFT code. rev-vdW-DF2 made the structures and vibrations, from starts that learned potentials proposed, and r²SCAN+rVV10, optB88-vdW and RPBE are single points on those structures. optB88-vdW is close kin to rev-vdW-DF2, so their agreement shows little. RPBE has no dispersion, so it binds large fragments too weakly, to the slab and to each other. A star marks what is adsorbed. Energies are electronic, with no zero-point energy unless they say so. PET-MAD ran with D3 dispersion. The slab is Ir150, with its lowest 100 atoms held, in a cell of 1.61 nm² by 30 Å, with a dipole correction. Its k-mesh is 2×2 shifted for structures and 3×3 shifted for energies, which are extrapolated from a Gaussian smearing of 0.2 eV. Each energy had a search for lower electronic states. rev-vdW-DF2's also tested for a magnet, and the other methods have spin only where it found one. In a bond or a structure the slab's atoms are marked (s) and the layer's (l), and z is from the slab's highest atom under the layer alone. Atoms count as bonded within 1.22 times the sum of their covalent radii plus 0.1 Å, and hollows of different stacking aren't told apart. Wavenumbers are with the slab held still, so by the reduced mass the stretch of a bond to one of its atoms is too low, by up to about half where that atom is much the lighter. The layer is held still too, so the stretch of a heavy atom's bond to one of its light atoms can be several times too low. The layer's copies are spectators, and whatever the equation names is added to them. Every structure has that same count, which stay whole on the slab but are arranged anew, and its energy is taken against the layer alone, as its own search arranged it, which needn't be the lowest way. What is added can squeeze the spectators into the rest of a small cell, which can cost more than on a wide face at this coverage. Only a metal atom that is added, bare or in a complex, may bond to spectators, and not if one of its ligands is their like. Any other bond to one counts as another species, and so as another step. Whether such a layer would form, or last at a process's temperature, isn't tested here.", "the_layer_alone_in_rev-vdW-DF2": {"copies_by_their_bonds": {"C to 1 Ir (×2); O to 1 Ir (×2)": 3}}, "known_errors": ["Against 9 binding energies of H, O and small molecules on Ru, Rh and Ir, derived from measurements, the mean absolute error was 0.33 eV (29% of the mean size) in rev-vdW-DF2, 0.49 (43%) in r²SCAN+rVV10, 0.33 (29%) in optB88-vdW and 0.29 (25%) in RPBE. In rev-vdW-DF2, all of them were too strong. RPBE's error is mostly that of NH₃ and two alkanes, which it binds too weakly or not at all. In rev-vdW-DF2, 7 differences between them of over 0.2 eV (0.61 on average) were 25% off, and 100% had the right sign. So rev-vdW-DF2 missed our pass mark (0.2 eV and 25%, with differences under 50% off and 85% right in sign). Trends between faces are barely tested. No measured case had a halogen, a precursor or a large ligand, or was on Mo or a compound.", "That check is of clean faces. Among spectators only two values were checked, water's binding among O on Ru and CO's barrier to burning among O on Rh (with 0.44 of a layer, against the measured 0.5), and the mean absolute error was 0.18 eV (20% of the mean size) in rev-vdW-DF2, 0.33 (37%) in r²SCAN+rVV10, 0.18 (21%) in optB88-vdW and 0.27 (30%) in RPBE. These are too few for a pass.", "A lower arrangement may exist. A fragment that is no step's reactant has seldom had such a start.", "Of 161 random states and tops on covered faces, a search twice as long from another seed found one lower by over 0.1 eV for 29 (18%), by 1.12 eV at most, and only a higher one for 25. It found one for 1 of the 2 that had none.", "In 14 random cases with no spin in the narrower cells, VASP's r²SCAN+rVV10 gave the saddles' heights over their two ends within 0.008 eV of this program's on average (1.0% of their mean size), and 0.04 eV at worst."], "search": "The learned potential PET-MAD relaxed 73 starts, and then 32 changes to the lowest. Some were set aside, as it broke up (4 starts). Another learned potential relaxed the lowest again. DFT relaxed 3 of the proposed structures.", "reaction": "chd(g) → chd*", "its_energy_eV": {"covered": {"rev-vdW-DF2": -2.5, "r²SCAN+rVV10": -2.99, "optB88-vdW": -2.49, "RPBE": -0.09, "range": "2.90 eV, 144% of their mean size (0.50 eV without RPBE)", "signs": "agree"}, "clean": {"rev-vdW-DF2": -2.53, "r²SCAN+rVV10": -2.96, "optB88-vdW": -2.38, "RPBE": -0.81}}, "rise_from_the_clean_face_eV": {"rev-vdW-DF2": 0.03, "r²SCAN+rVV10": -0.02, "optB88-vdW": -0.11, "RPBE": 0.72, "range": "0.83 eV, 377% of their mean size (0.14 eV without RPBE)", "signs": "differ, but only by RPBE's"}, "in_rev-vdW-DF2": {"bonded": "C to 1 Ir (×4)", "bonded_on_the_clean_face": "C to 1 Ir (×4)", "bonds_to_the_slab_Å": {"C1–Ir(s)": [2.15], "C3–Ir(s)": [2.29], "C5–Ir(s)": [2.19], "C13–Ir(s)": [2.15]}, "own_bonds_Å": {"C1–C3": 1.47, "C3–C5": 1.43, "C5–C7": 1.51, "C7–C10": 1.52, "C1–C13": 1.5, "C10–C13": 1.52}, "bader_charge_e": 0.1, "bader_charges_e": {"C1": -0.09, "C3": -0.09, "C5": -0.07, "C7": 0.04, "C10": 0.05, "C13": -0.09}, "work_function_eV": {"the_layer_alone": 6.14, "with_it": 5.65}, "wavenumbers_cm-1": "116 121 161 233 250 338 409 442 520 539 599 718 818 840 855 872 888 919 952 975 1037 1052 1077 1121 1133 1184 1222 1277 1307 1316 1348 1365 1397 1411 2549 2877 2957 2969 2984 2989 2991 3055", "to_the_nearest_spectators_Å": ["H14–O(l) 2.20", "H8–F(l) 2.45", "H2–O(l) 3.05"], "structure_Å": "C1 0.00 0.00 1.99; H2 -0.73 -0.57 2.58; C3 -0.12 1.46 2.09; H4 -1.12 1.88 2.30; C5 1.02 2.32 2.24; H6 0.80 3.35 2.51; C7 2.33 1.78 2.75; H8 3.16 2.04 2.04; H9 2.60 2.32 3.67; C10 2.31 0.27 2.99; H11 1.91 0.08 4.00; H12 3.34 -0.14 2.98; C13 1.42 -0.48 2.01; H14 1.47 -1.56 2.23; Ir(s) -0.63 -0.27 -0.05; Ir(s) 0.72 2.15 0.07; Ir(s) 2.07 -0.28 -0.04; O(l) 3.10 -2.99 1.86; F(l) 4.97 3.23 3.19; O(l) -2.11 -3.19 1.86"}, "notes": ["Some of the clean face's values are from a cell of another width."], "run_times": ["a search for a fragment's layers with the learned potential PET-MAD (234 atoms): 5,997 s on 16 vCPUs (AMD EPYC).", "anneals by molecular dynamics, and relaxations with a learned potential, and not DFT (192 atoms): 169 s on one shared H100.", "relaxations with a learned potential, and not DFT, 2 runs (192 to 206 atoms): 1 to 3 s each on one shared H100.", "rev-vdW-DF2 relaxation of a slab in our DFT code, 7 runs (192 to 206 atoms): 449 to 802 s each on 16 vCPUs (AMD EPYC, Intel Xeon).", "a run of our DFT code that needed more memory, 2 runs (192 atoms): 425 to 481 s each on 16 vCPUs (AMD EPYC).", "a run of our DFT code that needed more memory (192 atoms): 1,212 s on 32 vCPUs (AMD EPYC).", "rev-vdW-DF2 single point on a slab in our DFT code, with a search for lower electronic states (192 atoms): 1,584 s on 60 vCPUs (Intel Xeon).", "a search for a fragment's poses with the learned potential PET-MAD (164 atoms): 1,058 s on 16 vCPUs (AMD EPYC).", "a search for a fragment's poses among spectators with the learned potential PET-MAD (206 atoms): 1,185 s on 16 vCPUs (Intel Xeon).", "rev-vdW-DF2 single point on a slab in our DFT code, with a search for lower electronic states, 2 runs (192 to 206 atoms): 870 to 1,171 s each on 32 vCPUs (AMD EPYC).", "r²SCAN+rVV10 single point on a slab in our DFT code, with a search for lower electronic states (192 atoms): 1,039 s on 16 vCPUs (AMD EPYC).", "optB88-vdW single point on a slab in our DFT code, with a search for lower electronic states (192 atoms): 357 s on 16 vCPUs (AMD EPYC).", "RPBE single point on a slab in our DFT code, with a search for lower electronic states (192 atoms): 304 s on 16 vCPUs (AMD EPYC).", "rev-vdW-DF2 single point on a slab in our DFT code, with a search for lower electronic states (192 atoms): 203 s on 16 vCPUs (AMD EPYC).", "rev-vdW-DF2 force constants of an adsorbate by finite differences in our DFT code, 3 runs (206 atoms): 1,825 to 3,226 s each on 16 vCPUs (AMD EPYC, Intel Xeon).", "r²SCAN+rVV10 single point on a slab in our DFT code, with a search for lower electronic states (206 atoms): 443 s on 32 vCPUs (AMD EPYC).", "optB88-vdW single point on a slab in our DFT code, with a search for lower electronic states (206 atoms): 221 s on 32 vCPUs (Intel Xeon).", "RPBE single point on a slab in our DFT code, with a search for lower electronic states (206 atoms): 151 s on 32 vCPUs (AMD EPYC)."]}